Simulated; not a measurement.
{"formula": "La2RhCu3Sn4", "space_group": "P-4m2", "property": "Mössbauer parameters", "of": {"nucleus": "119Sn"}, "method": {"name": "r²SCAN", "program": "dft", "known_error": "In our tests its isomer shifts missed 27 measured ones by 0.12 mm/s on average, and its splittings were typically a quarter off, and too large for tin(II)."}, "notes": ["The parameters are for atoms at rest. Velocities are for the γ ray of 23.87 keV. The splitting has the sign of eQVzz, for the excited level's tabulated quadrupole moment Q of −132 mb (Stone, IAEA, INDC(NDS)-0833, 2021). A site's number counts its element's sites in the structure's order.", "The isomer shift is against CaSnO₃ or SnO₂, from the density at the nucleus by a straight line that is fitted to the measured shifts of 27 sites. How well it ranks similar crystals hasn't been tested.", "Spin–orbit coupling is left out, which can move the gradients at and beside Sn. In our tests it moved some heavy elements' by next to nothing, and Bi's in Bi₂Se₃ by over half."], "values": {"sites": {"Sn1": {"isomer_shift_mm_per_s": 1.93, "quadrupole_splitting_mm_per_s": 1.47, "Vzz_1e21_V_per_m2": -17.7, "asymmetry": 0, "Vzz_axis": "along c"}, "Sn2": {"isomer_shift_mm_per_s": 1.95, "quadrupole_splitting_mm_per_s": 1.4, "Vzz_1e21_V_per_m2": -16.8, "asymmetry": 0, "Vzz_axis": "along c"}, "Sn3": {"isomer_shift_mm_per_s": 1.66, "quadrupole_splitting_mm_per_s": 0.48, "Vzz_1e21_V_per_m2": -5.84, "asymmetry": 0.07, "Vzz_axis": "at right angles to c"}}, "mean_isomer_shift_mm_per_s": 1.8}, "structure": {"cell": {"a": 4.523, "c": 10.576}, "sites": [["La", "2g", 0, 0.5, 0.2397], ["Rh", "1a", 0, 0, 0], ["Cu", "1b", 0.5, 0.5, 0], ["Cu", "2g", 0, 0.5, 0.6324], ["Sn", "1c", 0.5, 0.5, 0.5], ["Sn", "1d", 0, 0, 0.5], ["Sn", "2g", 0, 0.5, 0.8741]], "relaxed_in": "r²SCAN", "starting_structure": "a calculated one from the Alexandria database"}, "ground_state": {"method": "r²SCAN", "program": "dft", "energy_above_hull_meV_per_atom": 37, "magnetic_order": "none"}, "notes_on_the_results": {"notes": ["By Löwdin's projections, Sn1's valence shell holds 1.47 s and 2.99 p electrons, of which the p orbital along the axis of Vzz holds 1.18 electrons, and the two across it 0.91 each on average; Sn2's valence shell holds 1.47 s and 2.97 p electrons, of which the p orbital along the axis of Vzz holds 1.16 electrons, and the two across it 0.90 each on average; Sn3's valence shell holds 1.39 s and 3.10 p electrons, of which the p orbital along the axis of Vzz holds 1.01 electrons, and the two across it 1.04 each on average. These counts move charge from anions to cations, so they compare only between sites with like neighbours, and to about 0.03 electron. In our tests such counts followed large changes of a gradient, but not always those of about 10%. In a few test crystals an s electron was worth about +3.6 mm/s of shift, and a p electron −0.4."]}, "run_times": {"this_property": ["r²SCAN single point with electric field gradients (10 atoms, 1,960 k-points): 41 s on 16 vCPUs (AMD EPYC).", "r²SCAN single point with electric field gradients (10 atoms, 864 k-points): 82 s on 4 vCPUs (AMD EPYC).", "r²SCAN single point (10 atoms, 384 k-points): 52 s on 4 vCPUs (AMD EPYC).", "Together these used 20 vCPU-minutes."]}}